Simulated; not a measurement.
{"formula": "Rb2BaUTe4", "space_group": "P2/m", "property": "magnetic ground state among collinear orders", "method": {"name": "r²SCAN+rVV10", "program": "dft", "known_error": "On compounds of Ce, Yb and the actinides in our tests, it told rightly whether a magnet has a net moment or is an antiferromagnet in 29 of 41, and gave moments to 30 of 43 that have no magnetic order. Its competing phases and elements may have used any of our builds. Put on one zero, their energies agreed within 0.13 meV per atom in nine of ten, but about one magnetic run in fifty ended in another state."}, "notes": ["The moments are spins alone, and a site's is that within a sphere whose radius is about 0.4 of its atom's shortest bond.", "A label such as Te1 counts that element's sites, in the structure's order.", "A partly filled 5f shell has several states in r²SCAN, and a calculation can end in one that is up to 0.1 eV per atom above the lowest, with another gap and another ranking of the magnetic orders.", "The moments on uranium are the spins alone, without the orbital moment, which opposes the spin and is usually as large or larger. The real moments on uranium, and their order, may be quite different, or they may vanish.", "Spin–orbit coupling, which is left out, splits the 5f bands of uranium, and may change the band gap markedly."], "caution": "Some of these results are doubtful; see the notes after them.", "structure": {"cell": {"a": 8.372, "b": 4.746, "c": 8.784, "beta": 107.77}, "sites": [["Rb", "1a", 0, 0, 0], ["Rb", "1e", 0.5, 0.5, 0], ["Ba", "1f", 0, 0.5, 0.5], ["U", "1g", 0.5, 0, 0.5], ["Te", "2m", 0.2731, 0, 0.7121], ["Te", "2n", 0.2903, 0.5, 0.296]], "relaxed_in": "r²SCAN+rVV10", "starting_structure": "a calculated one from the Alexandria database"}, "values": {"magnetic_order": "antiferromagnetic", "kind_of_order_is_decided_in_this_method": true, "net_moment_μB_per_formula_unit": 0.0, "site_moments_μB": {"U": [2.19, -2.19], "Te1": [0.06, -0.06], "Te2": [0.05, -0.05]}, "list_of_orders": [{"order": "the ground state's order (spins opposed in none of the U–U pairs at 4.74 Å, all at 8.37 Å and none at 8.79 Å)", "energy_meV_per_magnetic_atom": -19.4}, {"order": "spins opposed in none of the U–U pairs at 4.74 Å, none at 8.37 Å and all at 8.79 Å", "energy_meV_per_magnetic_atom": -16.1}, {"order": "spins opposed in all of the U–U pairs at 4.74 Å, none at 8.37 Å and none at 8.79 Å", "energy_meV_per_magnetic_atom": -12.4}, {"order": "spins opposed in all of the U–U pairs at 4.74 Å, none at 8.37 Å and all at 8.79 Å", "energy_meV_per_magnetic_atom": -12.4}, {"order": "parallel spins", "energy_meV_per_magnetic_atom": 0}]}, "ground_state": {"method": "r²SCAN+rVV10", "program": "dft", "energy_above_hull_meV_per_atom": 15}, "notes_on_the_results": {"notes": ["By their coarse meshes of k-points, the list's energies can be several meV off.", "Spins are parallel out to 4.75 Å, and opposed in all of the U–U pairs at 8.37 Å and in none at 8.78 Å. The spins form alternating (100) layers, 8.0 Å apart.", "This is the lowest state found from nine collinear starts. The list's distances and energies, per U, are from rougher runs with fewer k-points, on the structure relaxed from parallel spins. With the two compared states relaxed and with the full k-points, this state lies 3.8 meV per U below parallel spins. The list leaves out further states, from −11.3 up. In the list, the state at 0 is a metal.", "Its bands and formation energy have no values with spin–orbit coupling, since the further runs for that didn't find the crystal's gap again, even without the coupling.", "The sizes of their spin moments in μB with the coupling, and in brackets without it, are: U 2.09 (2.24).", "In r²SCAN+rVV10, a gap as narrow as this crystal's is often half the real one, or less."]}}